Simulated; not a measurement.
{"step": "Rh(C2H4)2(acac)* + O* → Rh(CH3C(O)CHC(CH2)O)(C2H4)2* + OH*", "abbreviations": {"acac": "acetylacetonate, C5H7O2"}, "face": "Rh(111)", "about": "Part of a network of reactions for the thermal atomic layer deposition of Rh on itself. The slab was cut from the crystal at rev-vdW-DF2's lattice (a = 3.811 Å), and is 6.6 Å thick, with its lowest 50% of atoms held. In rev-vdW-DF2's tests of this slab with Cl, CO and an adatom, a finer k-mesh than the energies' moved an energy of adsorption by up to 0.01 eV (0.6%), a wider cell (where the site was the same) by 0.04 eV (2.1%), and more held layers by 0.06 eV (3.0%), where the percentages are of those energies' mean size. The clean slab has no moment in rev-vdW-DF2, but r²SCAN+rVV10 has a magnetic state that is 3 meV an atom lower, which isn't used.", "method": "Plane-wave PAW DFT in our DFT code. rev-vdW-DF2 made the structures and vibrations, from starts that learned potentials proposed, and r²SCAN+rVV10, optB88-vdW and RPBE are single points on those structures. optB88-vdW is close kin to rev-vdW-DF2, so their agreement shows little, and RPBE has no dispersion, so it binds large fragments too weakly. A star marks what is adsorbed. Each fragment is alone in its cell on a clean face, where a film that grows is crowded and rough. Energies are electronic, with no zero-point energy unless they say so. The slab is Rh100, with its lowest 50 atoms held, in a cell of 1.57 nm² by 25 Å, with a dipole correction. Its k-mesh is 2×2 shifted for structures and 3×3 for energies, which are extrapolated from a Gaussian smearing of 0.2 eV. Each energy had a search for lower electronic states. rev-vdW-DF2's also tested for a magnet, and the other methods have spin only where it found one. Wavenumbers are with the slab held still, so by the reduced mass the stretch of a bond to one of its atoms is too low, by up to about half where that atom is much the lighter. Reactants and products are each at their lowest found, and apart, from runs that aren't among those timed here. For a metal complex that any cycle doses, a whole silane, H2, O2, O3 and N2O, that is only among the forms in which it lands from the gas. Atoms count as bonded within 1.22 times the sum of their covalent radii plus 0.1 Å, and hollows of different stacking aren't told apart.", "search": "The learned potential PET-MAD began 18 scans and 40 guesses with the bonds half made, and refined the lowest, which it also tried at 24 other places. Another learned potential climbed from 32 copies of the lowest tops. DFT tried 4 of the lowest paths, and a lower one may exist. Moves between sites and conformers are taken to be faster than the step. One calculator jumped between all these structures, which is the likely cause of any warning on its trajectory's energy.", "known_errors": ["Against 15 barriers of small molecules on Ru, Rh, Ir and NiAl, derived from measurements (three are those of functionals that match molecular beams, one of them RPBE), the mean absolute error was 0.41 eV (46% of the mean size) in rev-vdW-DF2, 0.50 (55%) in r²SCAN+rVV10, 0.35 (39%) in optB88-vdW and 0.16 (18%) in RPBE. On average rev-vdW-DF2 put the 7 from the gas 0.56 eV (77%) too low, the 5 splittings on the surface 0.29 eV (31%) too low and the 3 recombinations 0.28 eV (22%) too high. In rev-vdW-DF2, 29 differences between them of over 0.2 eV (0.87 on average) were 58% off, and 86% had the right sign. So rev-vdW-DF2 missed our pass mark (0.2 eV and 25%, with differences under 50% off and 85% right in sign). RPBE met it. Trends between faces are barely tested. No measured case had a halogen, a precursor or a large ligand, or was on Mo or a silicide.", "In all 26 whole reactions that were checked against tabulated enthalpies (of metal halides, carbonyls and RuO₄), all four methods put the way from the gaseous precursor to the film too far uphill, by a mean 1.6 to 1.9 eV a molecule (47% to 57% of the mean size). Their spread doesn't show this error, and how it's shared among the steps is unknown.", "A random 162 steps were searched again on PET-MAD alone, about three times as hard and from another seed. In rev-vdW-DF2 its top was over 0.1 eV lower (about 14% of a typical barrier) in 24, and that much higher in 11. Only 10 of the lower ones were converged saddles that lead to the products, and those were at most 0.5 eV lower.", "As a test of the program alone, VASP made r²SCAN+rVV10 single points on the same structures for 1099 steps of smaller fragments without spin. Its barriers differed from our DFT code's by a mean 0.004 eV (0.6% of their mean size), and by at most 0.03."], "outcome": "The top is a saddle that was converged on DFT's forces, with a negative curvature along its mode. DFT relaxations from its two sides gave the structures before and after it. Those could stop at 0.05 eV/Å, so either may be a shelf and no true minimum.", "top_above_the_reactants_eV": {"rev-vdW-DF2": 1.06, "r²SCAN+rVV10": 1.1, "optB88-vdW": 1.05, "RPBE": 1.05, "range": "0.05 eV, 5% of their mean size (0.05 eV without RPBE)"}, "reaction_energy_eV": {"rev-vdW-DF2": -0.05, "r²SCAN+rVV10": -0.13, "optB88-vdW": 0.03, "RPBE": 0.1, "range": "0.23 eV, of values near zero (0.16 eV without RPBE)", "signs": "differ, but only by RPBE's"}, "rates": {"about": "By transition-state theory, at kT/h over the highest in free energy of the top and the two sides, with no tunnelling, diffusion or count of equivalent paths. Where two fragments meet, a constant is per site, and is to be multiplied by both coverages. The adsorbate's atoms vibrate harmonically on a rigid slab, with imaginary modes and those under 50 cm⁻¹ raised to that, which understates the entropy of what is loosely bound.", "°C": [200, 300, 400], "forward": {"rev-vdW-DF2_zero_point_change_to_the_top_eV": -0.14, "rev-vdW-DF2_prefactor_over_the_top_at_300_°C_per_s": "6.1e+12", "log10_rate_constant_per_s": {"rev-vdW-DF2": [2.9, 4.7, 5.9], "r²SCAN+rVV10": [2.5, 4.3, 5.6], "optB88-vdW": [3.0, 4.7, 6.0], "RPBE": [3.0, 4.7, 6.0], "range": [0.5, 0.4, 0.4], "range_without_RPBE": [0.5, 0.4, 0.4]}}, "backward": {"rev-vdW-DF2_zero_point_change_to_the_top_eV": -0.04, "rev-vdW-DF2_prefactor_over_the_top_at_300_°C_per_s": "1.4e+12", "log10_rate_constant_per_s": {"rev-vdW-DF2": [0.8, 2.7, 4.1], "r²SCAN+rVV10": [-0.5, 1.7, 3.2], "optB88-vdW": [1.8, 3.6, 4.8], "RPBE": [2.4, 4.1, 5.3], "range": [2.9, 2.4, 2.1], "range_without_RPBE": [2.3, 1.9, 1.6]}}}, "in_rev-vdW-DF2": {"apart": {"Rh(C2H4)2(acac)*": "Rh to 2 Rh; C to 1 Rh (×3); O to 1 Rh (×2)", "O*": "O to 3 Rh", "Rh(CH3C(O)CHC(CH2)O)(C2H4)2*": "Rh to 3 Rh; C to 3 Rh; H to 1 Rh; C to 1 Rh (×2); O to 1 Rh", "OH*": "O to 3 Rh"}, "along_the_path": {"before": {"eV_against_the_top_on_the_structures_mesh": -0.89, "parting_C14–H16_Å": 1.1, "forming_H16–O28_Å": 2.44, "bonded": "Rh to 2 Rh; C to 1 Rh (×3); O to 1 Rh (×2); O to 3 Rh"}, "top": {"eV_against_the_top_on_the_structures_mesh": 0.0, "parting_C14–H16_Å": 1.44, "forming_H16–O28_Å": 1.18, "bonded": "Rh to 2 Rh; O to 1 Rh (×2); C to 1 Rh (×2); O to 3 Rh"}, "after": {"eV_against_the_top_on_the_structures_mesh": -0.13, "parting_C14–H16_Å": 1.98, "forming_H16–O28_Å": 1.0, "bonded": "Rh to 1 Rh; O to 1 Rh (×2); C to 1 Rh (×2); O to 3 Rh"}}, "at_the_top": {"bonds_to_the_slab_Å": {"Rh1–Rh(s)": [2.97, 3.12], "O19–Rh(s)": [2.17], "C20–Rh(s)": [2.18], "C22–Rh(s)": [2.19], "O27–Rh(s)": [2.13], "O28–Rh(s)": [2.09, 2.09, 2.12]}, "own_bonds_Å": {"Rh1–C2": 2.12, "Rh1–C5": 2.14, "C2–C5": 1.4, "Rh1–C8": 2.12, "Rh1–C11": 2.13, "C8–C11": 1.41, "C14–C18": 1.41, "Rh1–O19": 2.13, "C18–O19": 1.33, "C18–C20": 1.46, "C20–C22": 1.44, "C22–C23": 1.51, "Rh1–O27": 2.09, "C22–O27": 1.37, "H16–O28": 1.18}, "bader_charge_e": -0.9, "bader_charges_e": {"Rh1": 0.66, "C2": -0.07, "C5": -0.09, "C8": -0.07, "C11": -0.09, "C14": -0.15, "C18": 0.61, "O19": -1.07, "C20": -0.09, "C22": 0.5, "C23": 0.02, "O27": -1.02, "O28": -0.92}, "work_function_eV": {"clean": 5.42, "with_it": 4.33}, "d_band_centre_of_the_bonded_atoms_when_clean_eV": -1.77, "largest_move_of_a_slab_atom_Å": 0.24, "wavenumbers_cm-1": "1151i 41 62 75 82 91 108 130 143 168 170 205 224 237 256 266 277 284 286 334 361 372 386 400 405 433 456 481 513 535 563 608 626 656 684 716 791 801 812 875 884 890 898 910 926 949 959 966 987 991 993 1104 1171 1175 1181 1187 1207 1217 1240 1277 1310 1345 1378 1387 1396 1401 1416 1467 1480 1490 2824 2879 2899 2915 3015 3020 3022 3027 3040 3060 3062 3103 3113 3113", "structure_Å": "Rh1 0.00 0.00 2.72; C2 1.37 0.73 4.16; H3 1.50 0.06 5.02; H4 1.05 1.74 4.41; C5 2.07 0.48 2.97; H6 2.31 1.33 2.31; H7 2.73 -0.38 2.86; C8 -0.41 -1.53 4.14; H9 0.02 -1.32 5.12; H10 -1.49 -1.67 4.12; C11 0.37 -2.06 3.10; H12 -0.12 -2.68 2.33; H13 1.43 -2.27 3.23; C14 -1.34 3.77 3.40; H15 -2.18 4.01 4.05; H16 -1.54 4.77 2.39; H17 -0.34 4.04 3.76; C18 -1.42 2.58 2.64; O19 -0.30 2.04 2.17; C20 -2.71 1.97 2.34; H21 -3.56 2.53 2.76; C22 -2.96 0.56 2.19; C23 -4.23 -0.01 2.80; H24 -4.01 -0.27 3.85; H25 -5.06 0.71 2.76; H26 -4.54 -0.95 2.30; O27 -1.97 -0.38 2.13; O28 -1.69 5.41 1.41; Rh(s) -0.32 1.59 0.06; Rh(s) 1.00 -0.79 0.04; Rh(s) -3.08 1.56 0.24; Rh(s) -1.72 -0.80 0.06; Rh(s) -1.71 3.91 -0.03; Rh(s) -3.10 6.24 0.06; Rh(s) -0.33 6.23 0.05"}}, "notes": ["Rh(C2H4)2(acac)* is taken as it lands from the gas, with no full bond from its Rh to the slab. A form with one may be much lower, and may be the one in which it lands on another face.", "Whatever has over nine atoms other than H is in a wider cell than the rest. Each energy is taken against its own cell's clean slab."], "run_times": ["a search for a fragment's poses with the learned potential PET-MAD (127 atoms): 2,050 s on 16 vCPUs (AMD EPYC).", "a search for a step's saddles with the learned potential PET-MAD (128 atoms): 1,578 s on 16 vCPUs (AMD EPYC).", "rev-vdW-DF2 search for a saddle and its ends in our DFT code, with the learned potential PET-MAD choosing the steps, 2 runs (128 atoms): 1,855 to 2,715 s each on 16 vCPUs (AMD EPYC).", "rev-vdW-DF2 relaxation of a slab in our DFT code (100 atoms): 59 s on 16 vCPUs (AMD EPYC).", "rev-vdW-DF2 single point on a slab in our DFT code, with a search for lower electronic states, 3 runs (100 to 128 atoms): 37 to 1,424 s each on 16 vCPUs (AMD EPYC).", "r²SCAN+rVV10 single point on a slab in our DFT code, with a search for lower electronic states, 2 runs (100 to 128 atoms): 352 to 478 s each on 16 vCPUs (AMD EPYC).", "optB88-vdW single point on a slab in our DFT code, with a search for lower electronic states, 2 runs (100 to 128 atoms): 75 to 200 s each on 16 vCPUs (AMD EPYC).", "RPBE single point on a slab in our DFT code, with a search for lower electronic states, 2 runs (100 to 128 atoms): 57 to 132 s each on 16 vCPUs (AMD EPYC).", "searches for saddles and their ends with a learned potential, and not DFT (128 atoms): 15 s on one shared H100.", "rev-vdW-DF2 force constants of an adsorbate by finite differences in our DFT code, 5 runs (128 atoms): 1,614 to 1,950 s each on 16 vCPUs (AMD EPYC)."]}